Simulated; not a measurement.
{"formula": "BaV2O5", "space_group": "Pmmn", "property": "phonon spectrum", "method": {"name": "harmonic phonons by finite displacements in r²SCAN+U", "program": "Our DFT code for the forces and phonopy 4.13 for the dynamical matrices, with our own scripts for the force constants, their interpolation and the sums", "known_error": "In our tests of r²SCAN, 11 of 136 crystals with a measured structure had an imaginary mode, and in 7 crystals whose lowest mode was at 20i to 73i cm⁻¹, VASP's lay within 9 cm⁻¹ of it. Those tests had phonopy's usual interpolation, and not this one, which hasn't been tested against measurement. It's least sure for the softest sound waves, which it can make too stiff or too soft, above all in layers, chains or molecules."}, "notes": ["The force constants are from frozen waves at 8 distinct wavevectors, on a superlattice that is at least 7 Å across.", "The LO–TO splitting is from Born charges and ε∞ found by perturbation theory in our DFT code with PBEsol+U, on the crystal as relaxed in PBEsol+U, with a U of 2.4 eV on V, so the longitudinal modes and the highest frequency are less sure than the rest.", "The optical frequencies at Γ are without the shift of the longitudinal modes.", "The zone's boundary is listed only where a wave doubles the cell.", "A negative frequency is an imaginary one.", "Wavevectors q are in the reciprocal axes of the conventional cell.", "The remaining notes are on the crystal's structure and ground state.", "r²SCAN+U can choose the wrong magnetic order, or give one to a crystal that really has none.", "A U can give moments to a compound with one d electron that really has none, as it does the metal SrVO₃, and VO₂, whose ions really pair."], "caution": "Some of these results are doubtful; see the notes after them.", "values": {"has_imaginary_modes": true, "most_imaginary_frequency_cm-1": -33, "most_imaginary_at": "q = (0, 0, 1/2)", "highest_frequency_cm-1": 994, "optical_frequencies_at_gamma_cm-1": [65, 73, 88, 104, 113, 128, 134, 138, 168, 170, 191, 208, 212, 214, 243, 260, 270, 276, 280, 288, 301, 305, 319, 346, 346, 353, 354, 397, 401, 442, 449, 492, 513, 556, 559, 562, 564, 566, 642, 679, 697, 879, 912, 923, 947], "highest_longitudinal_frequency_at_gamma_cm-1": 994, "frequencies_at_zone_boundary_cm-1": {"q = (0, 0, 1/2)": [-33, 73, 82, 86, 93, 93, 101, 102, 112, 120, 123, 136, 157, 185, 204, 206, 231, 234, 271, 277, 278, 288, 289, 294, 303, 313, 338, 354, 355, 365, 394, 408, 442, 449, 500, 506, 556, 558, 562, 565, 566, 647, 650, 655, 911, 930, 973, 994], "q = (1/2, 0, 0)": [42, 42, 87, 87, 123, 123, 146, 146, 162, 162, 183, 183, 189, 189, 239, 239, 257, 257, 262, 262, 275, 275, 335, 335, 340, 340, 367, 367, 368, 368, 388, 388, 464, 464, 485, 485, 564, 564, 565, 565, 658, 658, 690, 690, 893, 893, 904, 904], "q = (0, 1/2, 0)": [42, 42, 58, 58, 58, 58, 125, 125, 135, 135, 145, 145, 176, 176, 213, 213, 228, 228, 267, 267, 273, 273, 294, 294, 312, 312, 353, 353, 371, 371, 382, 382, 445, 445, 503, 503, 562, 562, 564, 564, 656, 656, 713, 713, 900, 900, 938, 938], "q = (0, 1/2, 1/2)": [44, 44, 90, 90, 94, 94, 111, 111, 118, 118, 118, 118, 166, 166, 206, 206, 231, 231, 270, 270, 281, 281, 294, 294, 306, 306, 355, 355, 374, 374, 382, 382, 445, 445, 499, 499, 561, 561, 564, 564, 613, 613, 654, 654, 922, 922, 980, 980], "q = (1/2, 1/2, 0)": [48, 48, 87, 87, 124, 124, 152, 152, 153, 153, 178, 178, 185, 185, 227, 227, 265, 265, 266, 266, 305, 305, 324, 324, 343, 343, 354, 354, 367, 367, 382, 382, 462, 462, 496, 496, 542, 542, 584, 584, 656, 656, 690, 690, 893, 893, 904, 904], "q = (1/2, 0, 1/2)": [59, 59, 80, 80, 112, 112, 155, 155, 168, 168, 172, 172, 186, 186, 239, 239, 242, 242, 261, 261, 261, 261, 335, 335, 355, 355, 365, 365, 366, 366, 387, 387, 460, 460, 485, 485, 557, 557, 563, 563, 653, 653, 681, 681, 903, 903, 916, 916], "q = (1/2, 1/2, 1/2)": [60, 60, 81, 81, 112, 112, 155, 155, 168, 168, 169, 169, 185, 185, 223, 223, 249, 249, 253, 253, 301, 301, 324, 324, 348, 348, 362, 362, 366, 366, 383, 383, 458, 458, 493, 493, 541, 541, 577, 577, 652, 652, 681, 681, 903, 903, 916, 916]}, "dispersion_cm-1": {"(ζ, 0, 0)": {"ζ = 0": [0, 0, 0, 65, 73, 88, 104, 113, 128, 134, 145, 168, 170, 191, 208, 212, 213, 243, 260, 271, 276, 280, 288, 301, 305, 319, 346, 346, 354, 373, 397, 401, 442, 492, 513, 556, 559, 562, 564, 566, 619, 642, 679, 697, 879, 912, 923, 947], "ζ = 1/4*": [39, 65, 72, 83, 104, 115, 116, 130, 134, 159, 167, 184, 196, 202, 216, 234, 240, 249, 250, 252, 279, 286, 306, 311, 328, 344, 346, 348, 368, 377, 378, 394, 451, 479, 489, 527, 558, 560, 562, 570, 636, 669, 676, 696, 882, 903, 911, 929], "ζ = 1/2": [42, 42, 87, 87, 123, 123, 146, 146, 162, 162, 183, 183, 189, 189, 239, 239, 257, 257, 262, 262, 275, 275, 335, 335, 340, 340, 367, 367, 368, 368, 388, 388, 464, 464, 485, 485, 564, 564, 565, 565, 658, 658, 690, 690, 893, 893, 904, 904]}, "(0, ζ, 0)": {"ζ = 0": [0, 0, 0, 65, 73, 88, 104, 126, 128, 134, 138, 168, 170, 191, 212, 213, 214, 243, 260, 270, 276, 280, 288, 301, 305, 319, 346, 346, 353, 354, 399, 401, 442, 449, 492, 513, 559, 562, 564, 566, 638, 679, 697, 706, 893, 912, 923, 947], "ζ = 1/4*": [21, 31, 35, 62, 64, 79, 113, 130, 131, 132, 137, 163, 170, 185, 212, 213, 218, 239, 260, 271, 273, 277, 290, 301, 305, 317, 353, 354, 354, 359, 389, 398, 443, 448, 496, 510, 560, 563, 564, 566, 644, 669, 706, 709, 895, 907, 930, 945], "ζ = 1/2": [42, 42, 58, 58, 58, 58, 125, 125, 135, 135, 145, 145, 176, 176, 213, 213, 228, 228, 267, 267, 273, 273, 294, 294, 312, 312, 353, 353, 371, 371, 382, 382, 445, 445, 503, 503, 562, 562, 564, 564, 656, 656, 713, 713, 900, 900, 938, 938]}, "(0, 0, ζ)": {"ζ = 0": [0, 0, 0, 65, 73, 88, 104, 113, 128, 138, 168, 168, 170, 199, 208, 212, 213, 243, 261, 270, 276, 280, 288, 301, 305, 319, 346, 349, 353, 354, 397, 401, 442, 449, 492, 536, 556, 559, 562, 564, 566, 642, 679, 697, 879, 923, 947, 994], "ζ = 1/4*": [33, 43, 51, 52, 75, 92, 103, 115, 127, 132, 146, 151, 163, 194, 209, 209, 219, 239, 266, 274, 278, 284, 288, 298, 304, 316, 341, 353, 355, 357, 396, 404, 442, 449, 497, 521, 557, 559, 562, 564, 566, 644, 666, 671, 899, 926, 961, 994], "ζ = 1/2": [-33, 73, 82, 86, 93, 93, 101, 102, 112, 120, 123, 136, 157, 185, 204, 206, 231, 234, 271, 277, 278, 288, 289, 294, 303, 313, 338, 354, 355, 365, 394, 408, 442, 449, 500, 506, 556, 558, 562, 565, 566, 647, 650, 655, 911, 930, 973, 994]}}, "density_of_states": {"bin_width_cm-1": 50, "percent_of_modes": [2, 8, 9, 10, 8, 9, 8, 12, 1, 6, 3, 7, 2, 6, 0, 0, 0, 2, 6, 1], "percent_imaginary": "<0.1"}, "mean_frequency_cm-1": null, "zero_point_energy_meV_per_atom": null, "vibrational_entropy_J_per_K_mol_atoms": null, "isochoric_heat_capacity_J_per_K_mol_atoms": null}, "structure": {"origin_choice": 2, "cell": {"a": 3.852, "b": 10.876, "c": 5.546}, "sites": [["Ba", "2a", 0.25, 0.25, 0.112], ["V", "4e", 0.25, 0.5947, 0.4026], ["O", "2b", 0.25, 0.75, 0.5597], ["O", "4e", 0.25, 0.0739, 0.506], ["O", "4e", 0.25, 0.6086, 0.1066]], "relaxed_in": "r²SCAN+U (U = 1 eV on V)", "starting_structure": "a guess, made by putting other elements into another crystal's structure, and relaxing or resizing it with learned potentials"}, "ground_state": {"method": "r²SCAN+U", "program": "our DFT code", "energy_above_hull_meV_per_atom": 37, "magnetic_order": "antiferromagnetic"}, "notes_on_the_results": {"notes": ["For the interpolation, each force constant, apart from the dipoles' part, which is summed by Ewald's method, is shared among its pair's periodic images, with weights that fall as the seventh power of their distance, and the shares are then adjusted to meet Born and Huang's conditions of rotational invariance and zero stress. That leaves the modes at the superlattice's own wavevectors as they were calculated.", "There are imaginary modes at 1 of the 8 wavevectors that were calculated. The lowest calculated mode is 33i cm⁻¹ at q = (0, 0, 1/2). It has 56% of its kinetic energy on Ba, 22% on O and 22% on V. So the crystal would distort at 0 K, unless zero-point motion prevents it. Heat can make such a structure stable, which harmonic phonons can't show.", "The sums over the modes don't count as values, since they need every mode to be real. With every imaginary mode taken as a real one of the same size, the sums over the zone give a mean frequency of 369 cm⁻¹, a zero-point energy of 68.6 meV per atom, and at 298 K an entropy of 20.4 and a heat capacity of 18.8 J/(K·mol of atoms). The lowest gap in the spectrum runs from 408 to 442 cm⁻¹.", "The forces are those of its calculated antiferromagnetic order at 0 K.", "The dispersion's lines are in the reciprocal axes of the conventional cell, and run from Γ up to the wave that doubles the primitive cell. A point with * is interpolated, which is least sure for the lowest branches, and can make a real mode imaginary, or an imaginary one real. At ζ = 0 the longitudinal modes have their shift for that direction. On a superlattice under 10 Å across, a low mode with * can be off by half or more, as one was in our test of HfVGe."]}, "run_times": {"this_property": ["Our DFT code, r²SCAN+U single point, 67 runs (spin-polarised): from 12 s (16 atoms, 96 k-points) to 99 s (32 atoms, 48 k-points) on 16 vCPUs (AMD EPYC), summing to 52 min.", "Our DFT code, PBEsol+U single point, 4 runs (16 atoms, spin-polarised): from 8 s (24 k-points, light settings) to 14 s (40 k-points) on 4 vCPUs (AMD EPYC), summing to 44 s.", "Our DFT code, PBEsol+U single point (16 atoms, 180 k-points, spin-polarised): 13 s on 16 vCPUs (AMD EPYC).", "Our DFT code, PBEsol+U search for the lowest filling of the orbitals, 2 runs (16 atoms, 18 k-points, spin-polarised, light settings): 8 to 9 s each on 4 vCPUs (AMD EPYC).", "Our DFT code, PBEsol+U relaxation (16 atoms, 40 k-points, spin-polarised, 6 steps): 9 s on 16 vCPUs (AMD EPYC).", "Our DFT code, PBEsol+U single point with band energies, 4 runs (16 atoms, 180 k-points, spin-polarised): from 13 s (bands at 15 k-points) to 18 s (bands at 112 k-points) on 16 vCPUs (AMD EPYC), summing to 64 s.", "Our DFT code, PBEsol+U DFPT permittivity and Born charges with their ground state (16 atoms, 64 k-points, 64-point k-mesh for the field's response in a reduced basis, spin-polarised): 2.7 min on 16 vCPUs (AMD EPYC).", "phonopy, phonon spectrum and thermal properties from given force constants (16 atoms): 4 s on 4 vCPUs (AMD EPYC).", "phonopy, phonon spectrum and thermal properties from given force constants (16 atoms): 18 s on 1 vCPU (Intel Xeon).", "phonopy, phonon density of states from given force constants (16 atoms): 4 s on 1 vCPU (Intel Xeon).", "phonopy, phonon dispersion from given force constants (16 atoms): 1 s on 1 vCPU (Intel Xeon).", "Together these used 15 vCPU-hours."]}}